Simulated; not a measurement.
{"formula": "RbPuP2S7", "space_group": "P2_1/c", "property": "magnetic ground state among collinear orders", "method": {"name": "r²SCAN", "program": "dft", "known_error": "On compounds of Ce, Yb and the actinides in our tests, it told rightly whether a magnet has a net moment or is an antiferromagnet in 29 of 41, and gave moments to 30 of 43 that have no magnetic order."}, "notes": ["The moments are spins alone, and a site's is that within a sphere whose radius is about 0.4 of its atom's shortest bond.", "The values with spin–orbit coupling rest on a further run, with no atom moved and the spins started along c. All the others leave it out. A small change in an actinide's spin doesn't show that the coupling matters little.", "A partly filled 5f shell has several states in r²SCAN, and a calculation can end in one that is up to 0.1 eV per atom above the lowest, with another gap and another ranking of the magnetic orders.", "The moments on plutonium are the spins alone, without the orbital moment, which opposes the spin and is usually as large or larger. The real moments on plutonium, and their order, may be quite different, or they may vanish. With five 5f electrons plutonium's real moment is about 1 μB at most, and with six it is zero, so a larger spin here doesn't mean a larger real moment.", "r²SCAN puts the filled 5f levels of plutonium too high and the empty ones too low, so the real gap may be much wider than r²SCAN's.", "With spin–orbit coupling a gap in r²SCAN is usually too narrow, so it needn't be nearer the real one than the gap without."], "caution": "Some of these results are doubtful; see the notes after them.", "values": {"magnetic_order": "ferromagnetic", "kind_of_order_is_decided_in_this_method": false, "net_moment_μB_per_formula_unit": 5.0, "magnetisation_T": 0.21, "site_moments_μB": {"Pu": 4.8}, "with_spin_orbit": {"sizes_of_spin_moments_μB": {"Pu": 4.63}, "net_spin_moment_μB_per_formula_unit": 4.86}, "without_it_on_the_same_k_points": {"sizes_of_spin_moments_μB": {"Pu": 4.8}, "net_spin_moment_μB_per_formula_unit": 5.0}, "list_of_orders": [{"order": "parallel spins", "energy_meV_per_magnetic_atom": 0}, {"order": "spins opposed in none of the Pu–Pu pairs at 4.89 Å, none at 5.30 Å and all at 8.27 Å", "energy_meV_per_magnetic_atom": 0.1}, {"order": "spins opposed in none of the Pu–Pu pairs at 4.89 Å, half at 5.30 Å and none at 8.27 Å", "energy_meV_per_magnetic_atom": 1.2}, {"order": "spins opposed in none of the Pu–Pu pairs at 4.89 Å, half at 5.30 Å and all at 8.27 Å", "energy_meV_per_magnetic_atom": 1.2}, {"order": "spins opposed in all of the Pu–Pu pairs at 4.89 Å, none at 5.30 Å and all at 8.27 Å", "energy_meV_per_magnetic_atom": 2.5}]}, "structure": {"cell": {"a": 9.978, "b": 12.496, "c": 9.082, "beta": 90.63}, "sites": [["Rb", "4e", 0.0999, 0.1961, 0.1334], ["Pu", "4e", 0.3627, 0.6406, 0.609], ["P", "4e", 0.2339, 0.6035, 0.9778], ["P", "4e", 0.3155, 0.036, 0.8035], ["S", "4e", 0.1411, 0.5587, 0.79], ["S", "4e", 0.1428, 0.7086, 0.1112], ["S", "4e", 0.1707, 0.525, 0.4314], ["S", "4e", 0.2533, 0.0503, 0.5792], ["S", "4e", 0.3523, 0.1915, 0.8526], ["S", "4e", 0.4147, 0.6673, 0.928], ["S", "4e", 0.4813, 0.5572, 0.3231]], "relaxed_in": "r²SCAN", "starting_structure": "a measured one from the Crystallography Open Database"}, "ground_state": {"method": "r²SCAN", "program": "dft", "energy_above_hull_meV_per_atom": 0}, "notes_on_the_results": {"notes": ["By their coarse meshes of k-points, the list's energies can be several meV off.", "The magnetic order is undecided, since the lowest states are too close to rank with confidence. One of them has opposed spins and no net moment, and the values are for another.", "This is the lowest state found from 13 collinear starts. The list's distances and energies, per Pu, are from rougher runs with fewer k-points, on the structure relaxed from parallel spins. With the full k-points, and relaxed only where that promised a gain, the best other state lies within 0.1 meV per Pu of it. In the rougher runs, an opposed order at +2.2 meV per Pu has a gap in r²SCAN that is 0.06 eV wider than parallel spins'. The list leaves out further states, from +2.2 up.", "The ground state's band edges weren't searched for again with spin–orbit coupling, so its gap with that may be too wide."]}}